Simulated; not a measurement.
{"material": "TiGeSb", "space_group": "P4/nmm (129)", "method": "Plane-wave PAW DFT in our DFT code, on a perfect, fully ordered crystal, which may really be disordered, or stable only at another pressure or temperature. The main method, r²SCAN, relaxed it at 0 K within its space group, and searched its primitive cell for a lower electronic or magnetic state. Its Fermi surface is in r²SCAN, PBEsol, LAK (the meta-GGA of Lebeda, Aschebrock and Kümmel), HSE06 and r²SCAN with spin–orbit coupling, all from that structure and any moments, with no further search. Spin–orbit coupling is left out unless it's named. The interpolated bands were cut into sheets at a row of energies, for a thermal mean at 295 K, and Chambers's formula was summed over the electrons' semiclassical orbits on them, without magnetic breakdown. Except in any section on phonons, the scattering isn't calculated. Every state is assumed to have either the same mean free path λ or the same relaxation time, whose size then cancels from the weak-field Hall coefficient.", "definitions": "The Hall tensor R is that of E = (R B) × J, and is negative for electrons. Its mean is a third of its trace. The Hall density is 1/|eR|, from that mean, and counts the carriers only for a single round pocket. ρλ is the resistivity times an equal path, and its mean is that of the mean conductivity. The Hall mobility is the size of the mean R over the mean resistivity, so in an anisotropic metal it mixes directions. It's left out where the anisotropy is extreme, or puts it above the mobility for every choice of axes. The ballistic conductance is per area of the named plane. x lies along a, y in the plane of a and b, and z at right angles to both.", "tests": "Our tests, as shares of a Hall tensor's largest component (or of 0.5e-10 m³/C, if that is more), for assumed scattering: in the main method, finer meshes and sheets moved about 4,000 metals' tensors at 0 K by a median 0.3%, about one in 100 by over 10%, and the worst by 56%. Our own sum over the triangles stands in for the orbits where the usual sheets failed, where ρλ differs over tenfold between directions, or where the tensors at 0 and 295 K lie very far apart. In PBEsol, VASP with BoltzTraP2 repeated 131 cells of up to 8 atoms within a median 2.5% for equal paths and 5% for equal times, though a tenth were over about 20% off, and the worst 73%. The finer settings moved the mean transverse magnetoresistance at 100 T nm by a median 0.3% of itself and up to 20%, where it's over 0.001%. HSE06's k-mesh is twice as coarse as the others', and neither it nor the phonons' meshes were tested.", "lab_check": "Our Hall coefficients missed their lab check, which was fixed beforehand for equal paths. In 15 nonmagnetic compounds at room temperature, two of them silicides and none an aluminide, the main method's differed from the measured ones by a median 59%, with one sign wrong, and 5 of 14 elements' signs were wrong too. For equal times the compounds' differed by 57%, with no sign wrong. With the phonons' own scattering they differed by 39%, with no sign wrong, in the 14 that gave a value. Most of the measurements are of films or were read off figures, and three doubtful ones were left out. Other studies of three of our worst misses, which we looked for only afterwards, differ from those used by up to tenfold and lie nearer to ours, so these figures may overstate our errors up to twofold.", "doubts": ["Some of these results are doubtful; see the notes after them."], "with_the_phonons'_scattering": "Its phonons weren't calculated, so its stability is unchecked too.", "Hall_coefficient_at_295_K_for_assumed_scattering_1e-10_m3_C": {"r²SCAN": {"equal_mean_free_paths": {"field along a": 3.08, "field along c": 3.5, "mean": 3.22}, "equal_relaxation_times": {"field along a": -0.875, "field along c": 2.39, "mean": 0.215}}, "PBEsol": {"equal_mean_free_paths": {"field along a": 3.27, "field along c": 3.5, "mean": 3.35}, "equal_relaxation_times": {"field along a": -1.08, "field along c": 2.36, "mean": 0.068}}, "LAK": {"equal_mean_free_paths": {"field along a": 3.31, "field along c": 3.48, "mean": 3.37}, "equal_relaxation_times": {"field along a": -0.562, "field along c": 2.41, "mean": 0.429}}, "HSE06": {"equal_mean_free_paths": {"field along a": 3.37, "field along c": 3.53, "mean": 3.43}, "equal_relaxation_times": {"field along a": -0.756, "field along c": 2.41, "mean": 0.298}}, "r²SCAN with spin–orbit coupling": {"equal_mean_free_paths": {"field along a": 2.84, "field along c": 3.68, "mean": 3.12}, "equal_relaxation_times": {"field along a": -1.38, "field along c": 2.47, "mean": -0.097}}}, "its_mean_for_equal_paths": {"sign": "All 5 methods with a value have it positive, though they share that assumption.", "range_across_methods_1e-10_m3_C": 0.31, "as_percent_of_their_mean_size": 9.4, "equal_times_give_the_opposite_sign_in": ["r²SCAN with spin–orbit coupling"]}, "from_that_mean": {"r²SCAN": {"sign": "as of holes", "Hall_density_1e22_per_cm3": 1.94, "Hall_density_per_atom": 0.365, "Hall_mobility_for_each_nm_of_path_cm2_V_s": 1.91}, "PBEsol": {"sign": "as of holes", "Hall_density_1e22_per_cm3": 1.87, "Hall_density_per_atom": 0.351, "Hall_mobility_for_each_nm_of_path_cm2_V_s": 1.98}, "LAK": {"sign": "as of holes", "Hall_density_1e22_per_cm3": 1.85, "Hall_density_per_atom": 0.348, "Hall_mobility_for_each_nm_of_path_cm2_V_s": 2.0}, "HSE06": {"sign": "as of holes", "Hall_density_1e22_per_cm3": 1.82, "Hall_density_per_atom": 0.343, "Hall_mobility_for_each_nm_of_path_cm2_V_s": 2.04}}, "by_band_in_r²SCAN_for_equal_paths": {"about": "The bands near the Fermi level, upwards in energy, but for those with next to no part. Two that a screw axis sticks together on a face of the zone count as one.", "bands": [{"percent_of_the_conductivity": 22.0, "part_of_the_mean_Hall_coefficient_1e-10_m3_C": 2.48}, {"percent_of_the_conductivity": 78.0, "part_of_the_mean_Hall_coefficient_1e-10_m3_C": 0.741}]}, "magnetoresistance": {"about": "The rise of the resistivity in a field, in % and to no finer than 0.001, for equal paths. It depends only on the field times the path. A mean is over fields and currents along x, y and z. These values have no lab check.", "transverse_mean": {"r²SCAN": {"100 T nm": 1.1, "1000 T nm": 37.0}, "PBEsol": {"100 T nm": 1.1, "1000 T nm": 38.0}, "LAK": {"100 T nm": 1.1, "1000 T nm": 37.0}, "HSE06": {"100 T nm": 1.0, "1000 T nm": 38.0}, "r²SCAN with spin–orbit coupling": {"100 T nm": 1.3, "1000 T nm": 41.0}}, "longitudinal_mean": {"r²SCAN": {"100 T nm": 0.5, "1000 T nm": 14.0}, "PBEsol": {"100 T nm": 0.51, "1000 T nm": 14.0}, "LAK": {"100 T nm": 0.49, "1000 T nm": 14.0}, "HSE06": {"100 T nm": 0.48, "1000 T nm": 14.0}, "r²SCAN with spin–orbit coupling": {"100 T nm": 0.46, "1000 T nm": 14.0}}, "in_r²SCAN_at_100_T_nm": {"field along x": {"current along x": 0.27, "current along y": 0.3, "current along z": 2.5}, "field along y": {"current along x": 0.3, "current along y": 0.27, "current along z": 2.5}, "field along z": {"current along x": 0.46, "current along y": 0.46, "current along z": 0.96}}}, "Fermi_surface": {"r²SCAN": {"rho_lambda_1e-16_ohm_m2": {"along a": 12.7, "along c": 48.4, "mean": 16.8}, "mean_speed_1e5_m_s": 5.67, "ballistic_conductance_1e15_S_m2": {"(001)": 0.25, "(100)": 0.563, "(110)": 0.482, "(101)": 0.519, "(111)": 0.472}}, "PBEsol": {"rho_lambda_1e-16_ohm_m2": {"along a": 12.7, "along c": 47.8, "mean": 16.9}, "mean_speed_1e5_m_s": 5.34, "ballistic_conductance_1e15_S_m2": {"(001)": 0.253, "(100)": 0.561, "(110)": 0.482, "(101)": 0.517, "(111)": 0.473}}, "LAK": {"rho_lambda_1e-16_ohm_m2": {"along a": 12.7, "along c": 48.1, "mean": 16.8}, "mean_speed_1e5_m_s": 5.79, "ballistic_conductance_1e15_S_m2": {"(001)": 0.252, "(100)": 0.561, "(110)": 0.483, "(101)": 0.517, "(111)": 0.473}}, "HSE06": {"rho_lambda_1e-16_ohm_m2": {"along a": 12.6, "along c": 51.1, "mean": 16.8}, "mean_speed_1e5_m_s": 6.72, "ballistic_conductance_1e15_S_m2": {"(001)": 0.242, "(100)": 0.567, "(110)": 0.484, "(101)": 0.522, "(111)": 0.474}}, "r²SCAN with spin–orbit coupling": {"rho_lambda_1e-16_ohm_m2": {"along a": 13.0, "along c": 47.5, "mean": 17.1}, "mean_speed_1e5_m_s": 5.52, "ballistic_conductance_1e15_S_m2": {"(001)": 0.25, "(100)": 0.551, "(110)": 0.473, "(101)": 0.508, "(111)": 0.464}}}, "at_0_K": {"Hall_coefficient_1e-10_m3_C": {"r²SCAN": {"equal_mean_free_paths": {"field along a": 3.19, "field along c": 3.5, "mean": 3.3}, "equal_relaxation_times": {"field along a": -0.708, "field along c": 2.4, "mean": 0.328}}}, "largest_change_of_a_component_with_finer_meshes_and_sheets_in_r²SCAN": {"equal_mean_free_paths": {"1e-10_m3_C": 0.012, "percent_of_the_largest_component": 0.4}, "equal_relaxation_times": {"1e-10_m3_C": 0.004, "percent_of_the_largest_component": 0.2}}}, "copper_calculated_likewise": {"Hall_coefficient_at_295_K_1e-10_m3_C": {"with_the_phonons'_scattering": {"r²SCAN": -0.399, "PBEsol": -0.389, "RPBE": -0.477}, "equal_mean_free_paths": {"r²SCAN": -0.357, "PBEsol": -0.358, "LAK": -0.35, "HSE06": -0.375}, "equal_relaxation_times": {"r²SCAN": -0.452, "PBEsol": -0.453, "LAK": -0.444, "HSE06": -0.472}}, "transverse_magnetoresistance_at_100_T_nm_percent": {"r²SCAN": 0.027, "PBEsol": 0.027, "LAK": 0.027, "HSE06": 0.028}}, "structure_in_r²SCAN": {"conventional_cell": {"lengths_A": [3.7009, 3.7009, 8.2419], "angles_deg": [90.0, 90.0, 90.0]}, "primitive_vectors_A": [[3.7009, 0.0, 0.0], [0.0, 3.7009, 0.0], [0.0, 0.0, 8.2419]], "fractional_sites": [["Ti", 0.5, 0.0, 0.2471], ["Ti", 0.0, 0.5, 0.7529], ["Ge", 0.0, 0.0, 0.0], ["Ge", 0.5, 0.5, 0.0], ["Sb", 0.5, 0.0, 0.616], ["Sb", 0.0, 0.5, 0.384]]}, "notes_on_the_results": {"doubts": ["In HSE06 the program warned of a possible lower state, with a gap or unpaired spins, though true metals can get that warning too. None was searched for.", "For a field along at least one axis, the Hall coefficient's sign depends on the scattering.", "In r²SCAN its ρλ differs 3.8-fold between directions, so a polycrystal's Hall coefficient can lie far from this mean."]}, "run_times": ["r²SCAN relaxation of the crystal, with a search for lower electronic states, in our DFT code (6 atoms): 114 s on 32 vCPUs (Intel Xeon).", "r²SCAN Fermi sheets at 295 K, with their orbits in a magnetic field, in our DFT code (6 atoms): 189 s on 16 vCPUs (Intel Xeon).", "r²SCAN Fermi sheets at 0 K, with their orbits in a magnetic field, in our DFT code, 2 runs (6 atoms): 38 to 39 s each on 16 vCPUs (Intel Xeon).", "PBEsol Fermi sheets at 295 K, with their orbits in a magnetic field, in our DFT code (6 atoms): 67 s on 16 vCPUs (AMD EPYC).", "LAK Fermi sheets at 295 K, with their orbits in a magnetic field, in our DFT code (6 atoms): 69 s on 16 vCPUs (AMD EPYC).", "HSE06 Fermi sheets at 295 K, with their orbits in a magnetic field, in our DFT code (6 atoms): 180 s on 16 vCPUs (Intel Xeon).", "r²SCAN with spin–orbit coupling Fermi sheets at 295 K, with their orbits in a magnetic field, in our DFT code (6 atoms): 100 s on 16 vCPUs (AMD EPYC)."]}